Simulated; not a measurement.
{"formula": "YPtSb", "space_group": "F-43m", "property": "elastic stiffness", "method": {"name": "r²SCAN, from the stresses under strains of about 1% with the atoms relaxed, at 0 K", "program": "dft", "known_error": "In our tests of r²SCAN on semiconductors and insulators without moments, the bulk modulus was typically 6% from the measured one (167 crystals), and the shear modulus 4%, mostly too high (57)."}, "notes": ["The constants are the independent ones, in Voigt's notation.", "The first three moduli are a polycrystal's, as Hill's means of Reuss's and Voigt's bounds, and they give the sound speeds and the Debye temperature. The hydrostatic bulk modulus is a single crystal's, in the limit of zero pressure. The minimum conductivity is Cahill's estimate of what vibrations alone would carry in the same solid fully disordered, at high temperature, and isn't the crystal's.", "An elastically stable crystal can still have unstable vibrations.", "The values leave out spin–orbit coupling.", "The remaining notes are on the crystal's structure and ground state.", "The ground state's two gaps alone don't show whether spin–orbit coupling has inverted the bands.", "With spin–orbit coupling a gap in r²SCAN is usually too narrow, unless the bands are inverted, so it needn't be nearer the real one than the gap without."], "caution": "The crystal's structure or ground state is in some doubt; see the notes after the results.", "structure": {"cell": {"a": 6.585}, "sites": [["Y", "4a", 0, 0, 0], ["Pt", "4c", 0.25, 0.25, 0.25], ["Sb", "4b", 0.5, 0.5, 0.5]], "relaxed_in": "r²SCAN", "starting_structure": "a measured one from the Crystallography Open Database"}, "values": {"bulk_modulus_GPa": 108, "shear_modulus_GPa": 52.8, "young_modulus_GPa": 136, "poisson_ratio": 0.29, "elastically_stable": true, "elastic_constants_GPa": {"C11": 177, "C12": 72.7, "C44": 53.1}, "density_g_per_cm3": 9.44, "hydrostatic_bulk_modulus_GPa": 108, "bulk_modulus_bounds_GPa": [108, 108], "shear_modulus_bounds_GPa": [52.8, 52.8], "universal_anisotropy_index": 0.0, "bulk_over_shear_modulus": 2.04, "young_moduli_along_x_y_z_GPa": [135, 135, 135], "linear_compressibilities_along_x_y_z_per_TPa": [3.1, 3.1, 3.1], "longitudinal_sound_speed_km_per_s": 4.34, "transverse_sound_speed_km_per_s": 2.36, "mean_sound_speed_km_per_s": 2.64, "debye_temperature_K": 273, "minimum_lattice_thermal_conductivity_W_per_m_K": 0.61}, "measured": ["Measured: Debye temperature 283 K (polycrystal, 92.4% dense, from elastic constants, from ultrasonic pulse-echo speeds of sound).", "Measured: longitudinal speed of sound 4.409 km/s (polycrystal, 92.4% dense, ultrasonic pulse echo).", "Measured: transverse speed of sound 2.512 km/s (polycrystal, 92.4% dense, ultrasonic pulse echo)."], "ground_state": {"method": "r²SCAN", "program": "dft", "energy_above_hull_meV_per_atom": 0, "magnetic_order": "none"}, "notes_on_the_results": {"notes": ["The remaining notes are on the crystal's structure and ground state.", "Without spin–orbit coupling, a narrow gap in r²SCAN of a compound of Sb, Te, Hg or Tl can be too wide as well as too narrow."]}, "run_times": {"this_property": ["r²SCAN relaxation in a fixed cell for the elastic constants, 2 runs (3 atoms, 16×16×16 k-mesh, 4 steps): 27 to 39 s each on 16 vCPUs (AMD EPYC)."]}}